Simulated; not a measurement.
{"formula": "Ca2RhPdSn4", "space_group": "Amm2", "property": "orbital make-up of the electronic states", "method": {"name": "r²SCAN, with Löwdin's projections of the states", "program": "our DFT code", "known_error": "In our tests on 61 crystals, our DFT code and VASP agreed within 0.05 eV on a centre and 1 point on a share nine times in ten, but another choice of orbitals often changes a share by 10 to 60% of itself, and typically moves a centre by 0.1 eV, or by 0.3 for an early metal's d and 0.7 for a metal's p."}, "notes": ["Our DFT code projects the states on free atoms' orbitals, made orthogonal by Löwdin's method, and our own script averages over energy, so counts and shares are approximate.", "A shell's centre is the mean energy of the middle 80% of its filled states, over all its element's atoms, and its marks are the means around their 10% and 90% points. Its count includes its share of the bonds, so a formally empty shell has one too.", "Energies are from the Fermi level, and states are counted down to −12 eV, or −17 for Sn 5s and Sn 5p. A shell may have gaps between its marks, so its centre is a mean and needn't be a level. Weight in a distant band can pull a mark far out, and the centre too.", "Densities of states are of both spins, and are converged to about 5%, except beside narrow peaks and in dips. Those at the Fermi level are averaged over about 0.1 eV, so beside a steep edge they take in its tail.", "The rest of the states lies in shells that aren't named, such as most elements' outer s, or in no orbital, as between the atoms. Most metals' empty p shells aren't projected on, so their neighbours' counts and shares take in part of that weight.", "The empty d shell of Ca is projected on for the shares, and not for the counts.", "The d shell of Ca is wide enough to take in part of the neighbours' states, so its weight at the Fermi level can be too high.", "These states are calculated without spin–orbit coupling, which would split Sn 5p."], "values": {"filled_shells": {"Rh 4d": {"electrons_per_atom": 8.6, "centre_eV": -2.45, "lower_mark_eV": -4.1, "upper_mark_eV": -1.1}, "Pd 4d": {"electrons_per_atom": 9.4, "centre_eV": -3.63, "lower_mark_eV": -4.9, "upper_mark_eV": -2.3}, "Sn 5s": {"electrons_per_atom": 1.5, "centre_eV": -7.58, "lower_mark_eV": -9.8, "upper_mark_eV": -2.4}, "Sn 5p": {"electrons_per_atom": 3.0, "centre_eV": -3.06, "lower_mark_eV": -6.6, "upper_mark_eV": -0.7}}, "states_at_the_fermi_level_per_eV_per_atom": 0.38, "mean_states_per_eV_per_atom_in_ranges_from_the_fermi_level": {"−1.5 to 0 eV": 0.49, "−0.3 to 0 eV": 0.39, "0 to 0.3 eV": 0.33, "0 to 1.5 eV": 0.36}, "shares_at_the_fermi_level_percent": {"Sn 5p": 43, "Ca 3d": 18, "Rh 4d": 15, "Sn 5s": 11, "Pd 4d": 6, "the rest": 7}, "states_at_the_fermi_level_per_eV_per_atom_of_its_element": {"Ca 3d": 0.27, "Rh 4d": 0.44, "Pd 4d": 0.18, "Sn 5s": 0.08, "Sn 5p": 0.32}}, "structure": {"cell": {"a": 7.496, "b": 4.399, "c": 11.013}, "sites": [["Ca", "2a", 0, 0, 0], ["Ca", "2b", 0.5, 0, 0.1345], ["Rh", "2a", 0, 0, 0.2744], ["Pd", "2b", 0.5, 0, 0.859], ["Sn", "4c", 0.2005, 0, 0.7108], ["Sn", "4c", 0.2935, 0, 0.4224]], "relaxed_in": "r²SCAN", "starting_structure": "a calculated one from the Open Quantum Materials Database"}, "ground_state": {"method": "r²SCAN", "program": "our DFT code", "energy_above_hull_meV_per_atom": 1, "magnetic_order": "none"}, "notes_on_the_results": {"notes": ["Within 1.5 eV of the Fermi level the density of states, per eV and atom and averaged over about 0.1 eV, is highest (0.69) at −1.45 eV. Within 1.5 eV of the Fermi level it is lowest (0.29) at +0.85 eV."]}, "run_times": {"this_property": ["Our DFT code, r²SCAN single point with density of states, 2 runs (8 atoms, 405 k-points, 2,304-point k-mesh for the density of states): 42 to 53 s each on 16 vCPUs (AMD EPYC).", "Of these, the runs added for the analysis of the shells (methods run: r²SCAN) used 14 vCPU-minutes.", "Of these, the runs added for the analysis of the Fermi level (methods run: r²SCAN) used 11 vCPU-minutes.", "A calculation may also rest on runs that weren't added for it."]}}